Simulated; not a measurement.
{"formula": "Ba4SnS5", "space_group": "I4", "property": "lattice thermal conductivity", "of": {"temperature_K": 300}, "method": {"name": "harmonic phonons by finite displacements in r²SCAN+rVV10", "program": "Our DFT code for the forces and phonopy 4.13 for the interpolation, with our own scripts for the force constants and sums", "known_error": "In our tests of r²SCAN, 11 of 136 crystals with a measured structure had an imaginary mode, and in 7 crystals whose lowest mode was at 20i to 73i cm⁻¹, VASP's lay within 9 cm⁻¹ of it."}, "notes": ["Wavevectors q are in the reciprocal axes of the conventional cell.", "The values leave out spin–orbit coupling.", "The remaining notes are on the crystal's structure and ground state.", "The gap in r²SCAN+rVV10 is typically 20 to 30% too narrow, by our tests."], "structure": {"cell": {"a": 9.921, "c": 6.36}, "sites": [["Ba", "8c", 0.1002, 0.2979, 0], ["Sn", "2a", 0, 0, 0.4881], ["S", "2a", 0, 0, 0.0888], ["S", "8c", 0.0968, 0.2942, 0.499]], "relaxed_in": "r²SCAN+rVV10", "starting_structure": "a calculated one from the Alexandria database"}, "values": {"conductivity_W_per_m_K": null}, "ground_state": {"method": "r²SCAN+rVV10", "program": "our DFT code", "energy_above_hull_meV_per_atom": 41, "magnetic_order": "none"}, "notes_on_the_results": {"notes": ["No conductivity was calculated, since the Boltzmann equation needs every phonon to be real.", "There are imaginary modes at 3 of the 4 wavevectors that were calculated. The lowest calculated mode is 23i cm⁻¹ at q = (1/2, 0, 1/2). It has 68% of its kinetic energy on Sn, 18% on S and 15% on Ba, and moves the atoms mostly perpendicular to c. Sn moves furthest. So the crystal would probably distort at 0 K, unless zero-point motion prevents it. Heat can make such a structure stable, which harmonic phonons can't show."]}, "run_times": {"this_property": ["Our DFT code, r²SCAN+rVV10 single point, 72 runs: from 7 s (10 atoms, 128 k-points) to 31 s (20 atoms, 64 k-points) on 16 vCPUs (AMD EPYC), summing to 24 min.", "Our DFT code, r²SCAN DFPT permittivity and Born charges with their ground state (10 atoms, 45 k-points, 6×6×6 k-mesh for the density and further k-points of its own for the field's response): 43 s on 16 vCPUs (AMD EPYC).", "phonopy, phonon spectrum and thermal properties from given force constants (10 atoms): 4 s on 4 vCPUs (Intel Xeon).", "phonopy, phonon density of states from given force constants (10 atoms): 2 s on 4 vCPUs (Intel Xeon).", "Together these used 6.5 vCPU-hours."]}}